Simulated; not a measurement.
{"formula": "La8Ge3Te4S", "space_group": "R-3m", "property": "plasma frequency and Fermi velocity", "method": {"name": "r²SCAN+rVV10", "program": "The DFT code and BoltzTraP2 26.3.1", "known_error": "In our tests on 28 metals, its plasma frequencies missed the measured ones by 13% in the median and were mostly too high, most of all in the magnets Fe and FeSn, at 1.7 and 2.6 times the measured."}, "notes": ["BoltzTraP2 interpolated the bands from 344 irreducible k-points. The sums over the Fermi surface are at 300 K, without spin–orbit coupling. The plasma frequency is Drude's, unscreened. All electrons are taken to have one mean free path λ, which isn't calculated. Correlations that make electrons heavier are left out."], "structure": {"cell": {"a": 8.877, "c": 22.302}, "sites": [["La", "6c", 0, 0, 0.2421], ["La", "18h", 0.1656, 0.8344, 0.0923], ["Ge", "9d", 0.5, 0, 0.5], ["Te", "3a", 0, 0, 0], ["Te", "9e", 0.5, 0, 0], ["S", "3b", 0, 0, 0.5]], "relaxed_in": "r²SCAN+rVV10", "starting_structure": "a calculated one from the Alexandria database"}, "values": {"plasma_frequency_eV": 2.9, "rms_fermi_velocity_1e5_m_per_s": 5.77, "resistivity_times_mean_free_path_1e-16_ohm_m2": 33.9, "lowest_plasma_frequency_eV": 2.77, "highest_plasma_frequency_eV": 2.96, "resistivity_times_mean_free_path_along_best_axis_1e-16_ohm_m2": 32.9, "resistivity_times_mean_free_path_along_worst_axis_1e-16_ohm_m2": 36.1}, "ground_state": {"method": "r²SCAN+rVV10", "program": "dft", "energy_above_hull_meV_per_atom": 2, "magnetic_order": "none"}, "notes_on_the_results": {"notes": ["The plasma frequency is 2.96 eV in the ab plane and 2.77 along c, with a root mean square of 2.90. On their own k-mesh, these sums have 0.31 states per eV and atom at the Fermi level.", "The resistivity times λ is 32.9 × 10⁻¹⁶ Ω m² in the ab plane and 36.1 along c, with a harmonic mean of 33.9."]}, "run_times": {"this_property": ["r²SCAN+rVV10 single point with band energies, 7 runs (16 atoms, 98 k-points): from 17 s (bands at 28 k-points) to 96 s (bands at 320 k-points) on 16 vCPUs (AMD EPYC), summing to 6.3 min.", "BoltzTraP2, band interpolation and Boltzmann transport, 4 runs (16 atoms, 4 bands): from 2 s (146 irreducible k-points) to 3 s (344 irreducible k-points) on 4 vCPUs (AMD EPYC), summing to 11 s.", "Together these used 1.7 vCPU-hours."]}}